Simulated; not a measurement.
{"formula": "Fe3Ni12Ru", "space_group": "P4/mmm", "property": "relaxed structure and formation energy", "method": {"name": "r²SCAN", "program": "dft", "known_error": "On magnetic metals in our tests, it missed measured formation enthalpies by 0.08 eV per atom and volumes by 2% on average. Its competing phases and elements may have used any of our builds. Put on one zero, their energies agreed within 0.13 meV per atom in nine of ten, but about one magnetic run in fifty ended in another state."}, "notes": ["A learned potential took the relaxation's first steps, and DFT finished it. No distortion of lower symmetry was looked for, except any that an order of spins or orbitals brings, so the crystal may be unstable against one.", "The hull is built from a list of measured and predicted phases of these elements, in the same method. Most of those were relaxed by a learned potential and then loosely by DFT, which in a few left the potential's cell as it was.", "In our tests the cohesive energies of 22 transition metals missed by 0.4 eV per atom on average, and a compound carries its elements' errors in proportion.", "The states at the Fermi level are averaged over about 0.1 eV.", "A label such as Fe1 counts that element's sites, in the structure's order.", "The formation energy is relative to ferromagnetic bcc Fe, ferromagnetic fcc Ni and hcp Ru.", "Our list of phases has no other structure of this formula, so none was compared.", "r²SCAN puts the magnetic metals Cr, Fe and Co too low in energy beside many of their compounds, so one that has been made can seem unstable, most of all where that element is among its competing phases. In our tests, the formation energies of CoSb, Co₂P, Zr₂Co, HfCo₂, FeGe, FeSi and Cr₃Si lay about 0.1 to 0.2 eV per atom above measured ones, but those of Pt's alloys with Cr or Fe (CrPt₃, FePt, FePt₃ and Fe₃Pt) lay about as far below.", "The calculation leaves out spin–orbit coupling, which is strong on Ru, and can change or remove the moments, and with them the order and any gap.", "r²SCAN can give a metal moments that are too large, or that the real one lacks, and can choose the wrong order."], "values": {"formation_energy_eV_per_atom": -0.07, "energy_above_hull_meV_per_atom": 28, "cohesive_energy_eV_per_atom": 4.83, "band_gap_eV": 0.0, "states_at_fermi_level_per_eV_per_atom": 0.69, "unenhanced_sommerfeld_coefficient_mJ_per_K2_per_mol_of_atoms": 1.63, "density_g_per_cm3": 9.13, "volume_Å3_per_atom": 11.06, "magnetic_order": "ferromagnetic", "kind_of_order_is_decided_in_this_method": true, "net_moment_μB_per_formula_unit": 20.36, "dimensions_of_bonding": 3, "is_polar": false, "nearest_neighbours_Å": {"Fe–Ni": 2.48, "Ni–Ni": 2.48, "Ni–Ru": 2.5}, "neighbours": {"Fe1 and Fe2": "12 Ni at 2.48 to 2.50 Å [cuboctahedron]", "Ni1, Ni3 and Ni4": "8 Ni at 2.48 to 2.50 Å and 4 Fe at 2.48 to 2.50 Å [cuboctahedron]", "Ni2": "4 Ru at 2.50 Å and 8 Ni at 2.54 Å [cuboctahedron]", "Ni5": "8 Ni (2 at 2.48, 4 at 2.50 and 2 at 2.54 Å), 2 Fe at 2.49 Å and 2 Ru at 2.54 Å [cuboctahedron]", "Ru": "12 Ni (4 at 2.50 and 8 at 2.54 Å) [cuboctahedron]"}, "shortest_distances_of_other_pairs_Å": {"Fe–Fe": 3.48, "Ru–Ru": 3.54, "Fe–Ru": 3.58}, "lowest_mixture_of_other_formulas": [{"formula": "FeNi3", "space_group": "Pm-3m", "share_of_atoms": 0.6, "formation_energy_eV_per_atom": -0.13, "structure_is_from": "the Materials Project"}, {"formula": "FeNi8", "space_group": "I4/mmm", "share_of_atoms": 0.338, "formation_energy_eV_per_atom": -0.06, "structure_is_from": "Alexandria"}, {"formula": "Ru", "share_of_atoms": 0.062}], "energy_above_that_mixture_meV_per_atom": 28}, "structure": {"cell": {"a": 3.539, "c": 14.128}, "sites": [["Fe", "1a", 0, 0, 0], ["Fe", "2g", 0, 0, 0.2465], ["Ni", "1c", 0.5, 0.5, 0], ["Ni", "1d", 0.5, 0.5, 0.5], ["Ni", "2h", 0.5, 0.5, 0.2474], ["Ni", "4i", 0, 0.5, 0.1235], ["Ni", "4i", 0, 0.5, 0.3707], ["Ru", "1b", 0, 0, 0.5]], "relaxed_in": "r²SCAN", "before_relaxation": {"source": "a calculated one from the Alexandria database", "space_group": "P4/mmm", "cell": {"a": 3.561, "c": 14.306}, "sites": [["Fe", "1a", 0, 0, 0], ["Fe", "2g", 0, 0, 0.2459], ["Ni", "1c", 0.5, 0.5, 0], ["Ni", "1d", 0.5, 0.5, 0.5], ["Ni", "2h", 0.5, 0.5, 0.2472], ["Ni", "4i", 0, 0.5, 0.1235], ["Ni", "4i", 0, 0.5, 0.3704], ["Ru", "1b", 0, 0, 0.5]]}}, "run_times": {"relaxation_and_ground_state": ["The learned potential PET-OMat, first guess at the structure, which DFT may not use (16 atoms): 7 s on 4 vCPUs (AMD EPYC).", "r²SCAN single point, 10 runs (16 atoms): from 9 s (50 k-points, spin-polarised) to 71 s (196 k-points, spin-polarised, light settings) on 4 vCPUs, summing to 4.3 min.", "r²SCAN single point, 4 runs (spin-polarised): from 80 s (16 atoms, 1,176 k-points) to 2.6 min (32 atoms, 128 k-points, light settings) on 16 vCPUs (Intel Xeon), summing to 7.4 min.", "r²SCAN relaxation, 2 runs (16 atoms, 256 k-points, spin-polarised): 28 s (5 steps) and 2.6 min (11 steps) on 16 vCPUs (Intel Xeon).", "r²SCAN single point, 6 runs (32 atoms, spin-polarised, light settings): from 37 s to 3.8 min (both of those: 100 k-points) on 16 vCPUs, summing to 11 min.", "r²SCAN single point with band energies (16 atoms, 1,176 k-points, bands at 141 k-points, spin-polarised): 89 s on 16 vCPUs (Intel Xeon).", "Together these used 6.5 vCPU-hours."]}}